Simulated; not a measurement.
{"formula": "Y3AlO6", "space_group": "R-3", "property": "phonon spectrum", "method": {"name": "harmonic phonons by finite displacements in r²SCAN", "program": "The DFT code for the forces and phonopy 4.13 for the interpolation, with our own scripts for the force constants and sums", "known_error": "In our tests of r²SCAN on insulators without moments, the highest optical frequency at Γ, without any longitudinal shift, was typically 1.3% from the measured one (91 crystals) and the entropy at 298 K 1.2% (62), with nine in ten within about 6 and 4%, but one soft polar mode was 30% too low."}, "notes": ["The force constants are from frozen waves at 4 distinct wavevectors, on a superlattice that is at least 12 Å across.", "The LO–TO splitting is from Born charges and ε∞ found by perturbation theory with r²SCAN.", "The optical frequencies at Γ are without the shift of the longitudinal modes.", "The sums over the modes are given whether or not the crystal survives to each temperature, and leave out anharmonicity and thermal expansion.", "An instability between the calculated wavevectors could be missed, as could a weak one to a uniform strain.", "The Debye temperature is that of a Debye spectrum with the same mean frequency, and can lie far from the usual one, which rests on the sound waves.", "The dispersion's lines are in the reciprocal axes of the conventional cell, and run from Γ up to the wave that doubles the primitive cell. A point with * is interpolated, which is least sure for the lowest branches, and can make a real mode imaginary. At ζ = 0 the longitudinal modes have their shift for that direction.", "Wavevectors q are in the reciprocal axes of the conventional cell.", "The remaining notes are on the crystal's structure and ground state.", "The gap in r²SCAN is typically 20 to 30% too narrow, by our tests."], "structure": {"cell": {"a": 9.245, "c": 10.576}, "sites": [["Y", "18f", 0.042, 0.2681, 0.2023], ["Al", "3a", 0, 0, 0], ["Al", "3b", 0, 0, 0.5], ["O", "18f", 0.0273, 0.1809, 0.8911], ["O", "18f", 0.0284, 0.1955, 0.4033]], "relaxed_in": "r²SCAN", "starting_structure": "a calculated one from the Materials Project"}, "values": {"has_imaginary_modes": false, "highest_frequency_cm-1": 678, "optical_frequencies_at_gamma_cm-1": [121, 121, 136, 153, 172, 172, 182, 196, 196, 209, 209, 215, 255, 267, 267, 277, 284, 284, 294, 299, 299, 314, 314, 314, 318, 318, 348, 348, 380, 388, 388, 399, 399, 400, 413, 413, 414, 420, 427, 434, 439, 439, 439, 459, 459, 494, 499, 499, 534, 534, 577, 577, 590, 617, 617, 624, 637], "highest_longitudinal_frequency_at_gamma_cm-1": 678, "frequencies_at_zone_boundary_cm-1": {"q = (1/2, 0, 1/2)": [85, 93, 96, 110, 142, 149, 153, 157, 173, 174, 181, 187, 187, 198, 225, 229, 254, 265, 272, 276, 281, 290, 295, 302, 310, 317, 317, 321, 336, 337, 360, 378, 386, 387, 388, 399, 401, 408, 411, 423, 429, 436, 436, 452, 454, 462, 472, 479, 499, 515, 528, 532, 577, 581, 596, 602, 620, 626, 653, 660], "q = (0, 0, 3/2)": [98, 98, 114, 114, 141, 155, 155, 156, 165, 179, 179, 202, 202, 205, 217, 244, 244, 255, 269, 269, 273, 290, 290, 294, 294, 306, 307, 324, 324, 347, 347, 362, 364, 364, 380, 380, 383, 413, 413, 429, 431, 431, 443, 449, 459, 463, 463, 515, 515, 541, 542, 547, 547, 571, 614, 614, 618, 618, 657, 659], "q = (0, 1/2, 1)": [104, 105, 124, 127, 130, 135, 142, 143, 165, 172, 187, 193, 206, 218, 221, 232, 239, 258, 268, 271, 278, 283, 289, 298, 303, 306, 316, 329, 332, 337, 354, 356, 377, 383, 386, 395, 400, 402, 418, 424, 427, 441, 443, 454, 456, 466, 470, 483, 514, 528, 540, 548, 552, 577, 584, 593, 632, 647, 649, 659]}, "dispersion_cm-1": {"(ζ, 0, 0)": {"ζ = 0": [0, 0, 0, 121, 121, 136, 153, 172, 172, 182, 196, 196, 209, 209, 215, 255, 267, 267, 277, 284, 284, 294, 299, 309, 314, 314, 318, 318, 324, 348, 381, 381, 388, 393, 399, 399, 400, 413, 414, 420, 427, 434, 436, 439, 439, 439, 459, 494, 499, 499, 532, 534, 577, 577, 590, 612, 617, 624, 637, 678], "ζ = 3/4*": [94, 103, 107, 123, 130, 144, 154, 158, 165, 178, 188, 190, 197, 201, 213, 235, 252, 256, 270, 275, 282, 286, 292, 298, 302, 310, 316, 319, 328, 345, 350, 365, 373, 378, 385, 389, 394, 412, 419, 429, 432, 439, 442, 444, 459, 461, 476, 486, 503, 521, 538, 549, 561, 581, 595, 607, 613, 634, 655, 659], "ζ = 3/2": [104, 105, 124, 127, 130, 135, 142, 143, 165, 172, 187, 193, 206, 218, 221, 232, 239, 258, 268, 271, 278, 283, 289, 298, 303, 306, 316, 329, 332, 337, 354, 356, 377, 383, 386, 395, 400, 402, 418, 424, 427, 441, 443, 454, 456, 466, 470, 483, 514, 528, 540, 548, 552, 577, 584, 593, 632, 647, 649, 659]}, "(ζ, ζ, 0)": {"ζ = 0": [0, 0, 0, 121, 121, 136, 153, 172, 172, 182, 196, 196, 209, 209, 215, 255, 267, 267, 277, 284, 284, 294, 299, 309, 314, 314, 318, 318, 324, 348, 381, 381, 388, 393, 399, 399, 400, 413, 414, 420, 427, 434, 436, 439, 439, 439, 459, 494, 499, 499, 532, 534, 577, 577, 590, 612, 617, 624, 637, 678], "ζ = 1/3*": [79, 97, 118, 127, 131, 139, 146, 155, 168, 174, 179, 186, 201, 208, 220, 244, 252, 254, 268, 270, 282, 289, 294, 299, 302, 313, 320, 322, 335, 342, 353, 361, 380, 386, 388, 396, 399, 408, 418, 423, 428, 436, 441, 448, 456, 460, 474, 492, 501, 519, 534, 539, 566, 581, 589, 592, 623, 638, 656, 662], "ζ = 1/2": [104, 105, 124, 127, 130, 135, 142, 143, 165, 172, 187, 193, 206, 218, 221, 232, 239, 258, 268, 271, 278, 283, 289, 298, 303, 306, 316, 329, 332, 337, 354, 356, 377, 383, 386, 395, 400, 402, 418, 424, 427, 441, 443, 454, 456, 466, 470, 483, 514, 528, 540, 548, 552, 577, 584, 593, 632, 647, 649, 659]}, "(0, 0, ζ)": {"ζ = 0": [0, 0, 0, 121, 121, 137, 153, 172, 172, 182, 196, 196, 209, 209, 218, 255, 267, 267, 278, 284, 284, 299, 299, 314, 314, 314, 318, 318, 321, 348, 348, 388, 388, 399, 399, 400, 402, 413, 413, 417, 420, 428, 434, 439, 439, 459, 459, 491, 499, 499, 534, 534, 577, 577, 584, 617, 617, 624, 637, 670], "ζ = 3/4*": [75, 75, 129, 129, 130, 139, 160, 160, 163, 174, 174, 182, 203, 203, 207, 250, 260, 260, 271, 271, 291, 292, 292, 301, 306, 306, 315, 318, 318, 350, 350, 376, 376, 377, 390, 390, 399, 420, 420, 424, 432, 437, 437, 444, 459, 467, 467, 484, 503, 503, 539, 539, 573, 598, 604, 604, 612, 612, 649, 664], "ζ = 3/2": [98, 98, 114, 114, 141, 155, 155, 156, 165, 179, 179, 202, 202, 205, 217, 244, 244, 255, 269, 269, 273, 290, 290, 294, 294, 306, 307, 324, 324, 347, 347, 362, 364, 364, 380, 380, 383, 413, 413, 429, 431, 431, 443, 449, 459, 463, 463, 515, 515, 541, 542, 547, 547, 571, 614, 614, 618, 618, 657, 659]}}, "density_of_states": {"bin_width_cm-1": 40, "percent_of_modes": [0, 1, 4, 8, 8, 5, 8, 12, 6, 9, 10, 7, 4, 4, 5, 4, 3]}, "mean_frequency_cm-1": 354, "mean_frequency_by_element_cm-1": {"Y": 207, "Al": 372, "O": 425}, "debye_temperature_of_the_mean_frequency_K": 679, "widest_gap_cm-1": 0, "zero_point_energy_meV_per_atom": 65.9, "vibrational_free_energy_meV_per_atom": {"50 K": 66, "100 K": 65, "200 K": 57, "298 K": 43, "600 K": -38, "1000 K": -202}, "vibrational_entropy_J_per_K_mol_atoms": {"50 K": 0.7, "100 K": 3.4, "200 K": 10.9, "298 K": 17.8, "600 K": 32.9, "1000 K": 45.1}, "isochoric_heat_capacity_J_per_K_mol_atoms": {"50 K": 1.9, "100 K": 6.7, "200 K": 15.0, "298 K": 19.3, "600 K": 23.3, "1000 K": 24.3}, "isochoric_specific_heat_at_298_K_J_per_g_K": 0.495, "mean_on_site_force_constant_N_per_m": {"Y": 274, "Al": 243, "O": 186}, "rms_displacement_along_one_axis_at_298_K_Å": {"Y": 0.062, "Al": 0.065, "O": 0.073}, "rms_displacement_along_one_axis_at_0_K_Å": {"Y": 0.034, "Al": 0.044, "O": 0.054}, "rms_displacement_by_axis_at_298_K_Å": {"Y": {"c": 0.066, "perpendicular to c": 0.059}, "Al": {"c": 0.068, "perpendicular to c": 0.064}, "O": {"c": 0.077, "perpendicular to c": 0.072}}}, "ground_state": {"method": "r²SCAN", "program": "dft", "energy_above_hull_meV_per_atom": 59, "magnetic_order": "none"}, "notes_on_the_results": {"notes": ["The zone's boundary is listed only where a wave doubles the cell. The softest mode there has 77% of its kinetic energy on Y and 18% on O.", "The spectrum has no gap wider than 6 cm⁻¹.", "The remaining notes are on the crystal's structure and ground state.", "Another structure of this formula, one from the Materials Project in space group Cmc2_1, lies 43 meV per atom below the crystal."]}, "run_times": {"this_property": ["r²SCAN single point (20 atoms, 4×4×4 k-mesh): 19 s on 4 vCPUs (AMD EPYC).", "r²SCAN single point, 95 runs: from 8 s (20 atoms, 4×4×4 k-mesh) to 30 s (40 atoms, 32 k-points) on 16 vCPUs, summing to 33 min.", "r²SCAN DFPT permittivity and Born charges with their ground state (20 atoms, 54 k-points, further k-points of its own for the field's response): 11 s on 16 vCPUs (AMD EPYC).", "phonopy, phonon spectrum and thermal properties from given force constants (20 atoms): 11 s on 4 vCPUs (Intel Xeon).", "phonopy, phonon density of states from given force constants (20 atoms): 4 s on 4 vCPUs (Intel Xeon).", "phonopy, phonon dispersion from given force constants (20 atoms): 2 s on 4 vCPUs (Intel Xeon).", "Together these used 8.9 vCPU-hours."]}}